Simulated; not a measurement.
{"formula": "Ba3As4O", "space_group": "P2_1/c", "property": "electric field gradients and quadrupole couplings", "method": {"name": "r²SCAN+rVV10", "program": "dft", "known_error": "In our tests on 74 crystals, 83 quadrupole couplings of various elements lay typically 10% from the measured ones, and within 25% four times in five, though small ones can be far off."}, "notes": ["The gradients are for atoms at rest. Vzz is the tensor's principal value of largest size. A coupling is the size of eQVzz/h, for the isotope's tabulated quadrupole moment Q (Stone, IAEA, INDC(NDS)-0833, 2021). A site's number counts its element's sites in the structure's order."], "caution": "Some of these results are doubtful; see the notes after them.", "structure": {"cell": {"a": 6.5, "b": 12.283, "c": 12.264, "beta": 112.46}, "sites": [["Ba", "4e", 0.0861, 0.061, 0.216], ["Ba", "4e", 0.283, 0.5667, 0.0495], ["Ba", "4e", 0.3273, 0.2214, 0.9972], ["As", "4e", 0.1556, 0.1485, 0.6969], ["As", "4e", 0.1757, 0.7165, 0.7533], ["As", "4e", 0.2287, 0.6482, 0.5797], ["As", "4e", 0.4411, 0.0306, 0.8344], ["O", "4e", 0.3226, 0.0923, 0.4266]], "relaxed_in": "r²SCAN+rVV10", "starting_structure": "a guess, made by putting other elements into another crystal's structure, and relaxing or resizing it with learned potentials"}, "values": {"sites": {"Ba1": {"Vzz_1e21_V_per_m2": 12.4, "asymmetry": 0.96, "isotope": "137Ba", "quadrupole_coupling_size_MHz": 70.6, "highest_NQR_line_MHz": 40.3}, "Ba2": {"Vzz_1e21_V_per_m2": -7.27, "asymmetry": 0.87, "isotope": "137Ba", "quadrupole_coupling_size_MHz": 41.5, "highest_NQR_line_MHz": 23.2}, "Ba3": {"Vzz_1e21_V_per_m2": -9.93, "asymmetry": 0.52, "isotope": "137Ba", "quadrupole_coupling_size_MHz": 56.7, "highest_NQR_line_MHz": 29.6}, "As1": {"Vzz_1e21_V_per_m2": -27.6, "asymmetry": 0.68, "Vzz_axis": "at 89° to its shortest bond (to As)", "isotope": "75As", "quadrupole_coupling_size_MHz": 208, "highest_NQR_line_MHz": 111}, "As2": {"Vzz_1e21_V_per_m2": -31.3, "asymmetry": 0.65, "Vzz_axis": "at 89° to its shortest bond (to As)", "isotope": "75As", "quadrupole_coupling_size_MHz": 235, "highest_NQR_line_MHz": 125}, "As3": {"Vzz_1e21_V_per_m2": -27.7, "asymmetry": 0.52, "Vzz_axis": "at 85° to its shortest bond (to As)", "isotope": "75As", "quadrupole_coupling_size_MHz": 208, "highest_NQR_line_MHz": 108}, "As4": {"Vzz_1e21_V_per_m2": -29.9, "asymmetry": 0.47, "Vzz_axis": "at 86° to its shortest bond (to As)", "isotope": "75As", "quadrupole_coupling_size_MHz": 225, "highest_NQR_line_MHz": 116}, "O": {"Vzz_1e21_V_per_m2": 1.11, "asymmetry": 0.16, "isotope": "17O", "quadrupole_coupling_size_MHz": 0.687, "highest_NQR_line_MHz": 0.205}}}, "ground_state": {"method": "r²SCAN+rVV10", "program": "dft", "energy_above_hull_meV_per_atom": 4, "magnetic_order": "none"}, "notes_on_the_results": {"notes": ["By Löwdin's projections, As2's p orbital along the axis of Vzz holds 1.51 electrons, and the two across it 1.01 each on average; As3's p orbital along the axis of Vzz holds 1.50 electrons, and the two across it 1.02 each on average; As4's p orbital along the axis of Vzz holds 1.50 electrons, and the two across it 1.01 each on average. These counts move charge from anions to cations, so they compare only between sites with like neighbours, and to about 0.03 electron. In our tests such counts followed large changes of a gradient, but not always those of about 10%.", "Where the asymmetry is near 1, Vzz's sign and axis say little.", "The remaining notes are on the crystal's structure and ground state.", "At its size, the gap in r²SCAN+rVV10 is typically 20 to 40% too narrow, by our tests, and can be under half the real one."]}, "run_times": {"this_property": ["r²SCAN+rVV10 single point with electric field gradients (32 atoms, 54 k-points): 38 s on 16 vCPUs (AMD EPYC).", "r²SCAN+rVV10 single point (32 atoms, 54 k-points): 66 s on 16 vCPUs (AMD EPYC).", "Together these used 28 vCPU-minutes."]}}